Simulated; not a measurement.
{"property": "binding energies and charge levels of a defect pair", "host": "silicon", "formula": "Si", "space_group": "Fd-3m", "defect": "Pt on a site of Si next to an interstitial C", "symbol": "Pt_Si–C_i", "method": "The defects' values and the gaps are calculated by DFT, and not measured. The main ones are the hybrid HSE06's, with r²SCAN's beside them where those were obtained. The program is the DFT code, a plane-wave PAW code, at 420 eV, with one mean-value k-point in each supercell. In every functional the cell is held at r²SCAN's lattice, and the host's sites and the distances between them are r²SCAN's. At each charge r²SCAN relaxed many starts in the small cell (sites, bonds made or broken, spins and random moves), and the best of those in the main cell. HSE06 then relaxed the best few at the charges that might be stable, with further starts where a carrier might settle on one atom. In the main cell the lowest states' energies add r²SCAN's change from that k-point to a 2×2×2 mesh. Charged cells have Kumagai and Oba's correction (Phys. Rev. B 89, 195205), by our own code, with the static permittivity. Band edges are the perfect crystal's in the same functional, a hybrid's from a coarse mesh plus r²SCAN's change to a fine one, and they aren't shifted to the measured gap. As a check of the size, r²SCAN's lowest structures were relaxed again in the large cell. There is no spin–orbit coupling, dispersion term or vibrational energy. Each run's spin is collinear and fixed. Open shells with no net spin were tried only on dangling bonds in a covalent crystal, or where some moments had turned over by themselves. Holes on separate anions were mostly tried only with parallel spins, so their net spin is undecided.", "known_error": "Against 60 measured levels of pairs, most of them in Si and none a deep one in an oxide, this method's HSE06 missed by 0.09 eV on average and by at most 0.42, so close levels or spins may be in the wrong order, and 14 of the 60 came out metastable or at or beyond a band's edge. Against 18 measured binding energies HSE06 missed by 0.21 eV on average and by at most 0.74, nearly always binding too strongly. Other functionals' values weren't checked against measurements. Levels in wide-gap oxides and nitrides are probably less sure, since they move with the share of exact exchange. The large cell moved about 95% of r²SCAN's levels and bindings by 0.09 eV or less, though it tends to move a layered host's further. Searching 61 defects again, with three times the random moves, found a lower state in HSE06 for 5 of them, by 0.2 to 0.5 eV, and at 7 of 183 stable charges.", "definitions": "The two parts are nearest neighbours of their kinds of site, and an interstitial lies beside its partner or on an atom beside it. A binding energy is the separate parts' energy less the pair's, so it's positive where they attract. At a fixed charge the parts share it in the cheapest way that their counted states allow, which may leave a hole (h⁺) or an electron (e⁻) to the crystal. At a given Fermi level each has its own stable charge, and electrons come and go at that level. A neutral defect is the lowest of its neutral state and its charged ones with their carriers given to the crystal, at the band's edge or self-trapped. Each charge has the lowest sites, shape and spin that were found for it, so a level may join states on unlike sites. Levels are thermodynamic. Stable charges, structures and unlabelled values are HSE06's. A level at or just beyond an edge is of a localised state, and may lie inside the real gap, above all where HSE06's is too narrow. Another functional's values are for the same charges, from its own valence band, and may lie outside its own gap. They're left out where no such state was obtained in it, or its lowest isn't counted. A state isn't counted if a carrier has over 30% of its weight spread on the far half of the atoms, so shallow, hydrogen-like levels are missing, and such a donor or acceptor shows as charged across the gap. Nor is one in which the host breaks down at an extreme charge, by joining its anions with more holes than the parts bring or by further atoms leaving their sites, though most that have a milder charge's shape do count, as do most pairs with v_O at +2. Such states weren't searched in full. A state's energy is its cell's less the perfect cell's, with its electrons exchanged at the valence band's top and no reservoir for its atoms. Its nearest atoms are in Å from its middle. An atom's moment is the spin in its share of the cell, which can be a neighbour's dangling bond's. A small v is a vacancy.", "notes_with_values_in_HSE06_unless_they_name_another_method": ["Some of these results are doubtful; see the notes after them."], "band_gap_eV": {"HSE06": 1.14, "r2SCAN": 0.77}, "binding_energies": {"at_fixed_charge": [{"reaction": "Pt_Si(+1) + C_i(0) → Pt_Si–C_i(+1)", "binding_eV": {"HSE06": 1.47, "r2SCAN": 1.37, "r2SCAN_in_the_large_cell": 1.37}}, {"reaction": "Pt_Si(0) + C_i(0) → Pt_Si–C_i(0)", "binding_eV": {"HSE06": 1.63, "r2SCAN": 1.52, "r2SCAN_in_the_large_cell": 1.48}}, {"reaction": "Pt_Si(-1) + C_i(0) → Pt_Si–C_i(-1)", "binding_eV": {"HSE06": 1.85, "r2SCAN": 1.6, "r2SCAN_in_the_large_cell": 1.61}}], "by_fermi_level_in_HSE06": [{"fermi_level": "the valence band's top", "reaction": "Pt_Si(+2) + C_i(+1) + 2 e⁻ → Pt_Si–C_i(+1)", "binding_eV": {"HSE06": 1.09}}, {"fermi_level": "mid-gap", "reaction": "Pt_Si(0) + C_i(0) → Pt_Si–C_i(0)", "binding_eV": {"HSE06": 1.63}}, {"fermi_level": "the conduction band's bottom", "reaction": "Pt_Si(-1) + C_i(-1) → Pt_Si–C_i(-1) + e⁻", "binding_eV": {"HSE06": 1.72}}], "between_neutral_defects_in_HSE06": {"binding_eV": {"HSE06": 1.63}, "with_their_carriers_in_the_crystal": []}}, "stable_charges_in_HSE06": [1, 0, -1], "charge_transition_levels": [{"transition": "(+1/0)", "above_valence_band_eV": {"HSE06": 0.22, "r2SCAN": 0.12, "r2SCAN_in_the_large_cell": 0.15}, "below_conduction_band_in_HSE06_eV": 0.92}, {"transition": "(0/-1)", "above_valence_band_eV": {"HSE06": 0.62, "r2SCAN": 0.55, "r2SCAN_in_the_large_cell": 0.54}, "below_conduction_band_in_HSE06_eV": 0.53}], "levels_at_or_just_beyond_an_edge_in_HSE06": [{"transition": "(-1/-2)", "above_valence_band_eV": {"HSE06": 1.16, "r2SCAN": 0.75, "r2SCAN_in_the_large_cell": 0.74}, "below_conduction_band_in_HSE06_eV": -0.02}], "parts_alone": {"Pt_Si": {"stable_charges_in_HSE06": [2, 1, 0, -1], "charge_transition_levels": [{"transition": "(+2/+1)", "above_valence_band_eV": {"HSE06": 0.05, "r2SCAN": -0.06, "r2SCAN_in_the_large_cell": -0.04}, "below_conduction_band_in_HSE06_eV": 1.09}, {"transition": "(+1/0)", "above_valence_band_eV": {"HSE06": 0.38, "r2SCAN": 0.27, "r2SCAN_in_the_large_cell": 0.26}, "below_conduction_band_in_HSE06_eV": 0.76}, {"transition": "(0/-1)", "above_valence_band_eV": {"HSE06": 0.84, "r2SCAN": 0.63, "r2SCAN_in_the_large_cell": 0.67}, "below_conduction_band_in_HSE06_eV": 0.3}]}, "C_i": {"stable_charges_in_HSE06": [1, 0, -1], "charge_transition_levels": [{"transition": "(+1/0)", "above_valence_band_eV": {"HSE06": 0.33, "r2SCAN": 0.13, "r2SCAN_in_the_large_cell": 0.12}, "below_conduction_band_in_HSE06_eV": 0.82}, {"transition": "(0/-1)", "above_valence_band_eV": {"HSE06": 1.01, "r2SCAN": 0.7, "r2SCAN_in_the_large_cell": 0.69}, "below_conduction_band_in_HSE06_eV": 0.13}]}}, "states": [{"method": "HSE06, with r²SCAN's change to the finer mesh in its energy", "charge": 3, "stable_for_fermi_levels_eV": null, "net_spin_μB": 1, "structure": "One Pt lies 0.37 Å from a 4-fold site of Si, with 4 Si at 2.24 to 2.40 Å. One C lies 0.88 Å from a 4-fold site of Si, with 3 Si at 1.77 to 1.87 Å. Those two atoms are 3.28 Å apart. Its largest moments, in μB, are 0.48 on C.", "energy_eV": {"HSE06": -12135.904}, "of_which_Kumagai_Oba_correction_eV": 0.94}, {"method": "HSE06, with r²SCAN's change to the finer mesh in its energy", "charge": 2, "stable_for_fermi_levels_eV": null, "net_spin_μB": 0, "structure": "One Si lies between the sites, with 1 C at 1.88 Å, 4 Si at 2.30 to 2.86 Å and 1 Pt at 2.49 Å. One C lies 0.70 Å from a 4-fold site of Si, with 4 Si at 1.88 to 1.97 Å. One Pt lies 0.47 Å from a 4-fold site of Si, with 5 Si at 2.38 to 2.49 Å.", "energy_eV": {"HSE06": -12136.975}, "of_which_Kumagai_Oba_correction_eV": 0.477}, {"method": "HSE06, with r²SCAN's change to the finer mesh in its energy", "charge": 1, "stable_for_fermi_levels_eV": [0.0, 0.22], "net_spin_μB": 1, "structure": "One C lies between the sites, with 3 Si at 1.81 to 1.84 Å. One Pt lies 0.55 Å from a 4-fold site of Si, with 5 Si at 2.40 to 2.68 Å. Those two atoms are 3.60 Å apart. Of the host's other atoms, these have drawn apart: Si–Si from 2.36 to 3.37 Å. Its largest moments, in μB, are 0.55 on C.", "energy_eV": {"HSE06": -12137.242}, "of_which_Kumagai_Oba_correction_eV": 0.151, "nearest_atoms": ["C 1.23 1.23 0.46", "Pt -1.23 -1.23 -0.46", "Si 0.06 0.06 1.17", "Si 2.46 2.47 0.95", "Si 0.60 0.60 -1.14", "Si -0.27 -2.88 -1.93", "Si -2.88 -0.27 -1.93", "Si -2.80 -2.80 0.57", "Si 1.11 3.90 2.21", "Si 3.90 1.11 2.21", "Si -0.38 2.48 -2.12", "Si 2.48 -0.38 -2.12"], "next_state_found": {"method": "HSE06, with r²SCAN's change to the finer mesh in its energy", "higher_by_eV": {"HSE06": 0.1}, "net_spin_μB": 1, "structure": "One Si lies between the sites, with 1 C at 1.87 Å, 4 Si at 2.29 to 2.92 Å and 1 Pt at 2.45 Å. One C lies 0.69 Å from a 4-fold site of Si, with 4 Si at 1.87 to 1.97 Å. One Pt lies 0.49 Å from a 4-fold site of Si, with 5 Si at 2.37 to 2.45 Å. Its largest moments, in μB, are 0.14 on Pt, 0.14 on Si and 0.14 on Si."}}, {"method": "HSE06, with r²SCAN's change to the finer mesh in its energy", "charge": 0, "stable_for_fermi_levels_eV": [0.22, 0.62], "net_spin_μB": 0, "structure": "One Si lies between the sites, with 1 C at 1.85 Å, 3 Si at 2.28 to 2.60 Å and 1 Pt at 2.41 Å. One Pt lies 0.53 Å from a 4-fold site of Si, with 5 Si at 2.36 to 2.45 Å. One C lies 0.69 Å from a 4-fold site of Si, with 4 Si at 1.85 to 1.98 Å.", "energy_eV": {"HSE06": -12137.019}, "of_which_Kumagai_Oba_correction_eV": 0, "nearest_atoms": ["Si -0.02 0.58 -0.61", "Pt -1.43 -1.24 0.10", "C 1.45 0.66 0.52", "Si 2.35 2.12 1.37", "Si 2.42 -0.27 -0.91", "Si 0.19 -0.40 1.62", "Si -0.64 2.53 -1.62", "Si -0.40 -2.96 -1.16", "Si -3.04 -0.37 -1.41", "Si -2.81 -2.89 1.26", "Si 0.96 -1.56 -2.47", "Si -1.95 1.09 -2.89"], "next_state_found": {"method": "HSE06, with r²SCAN's change to the finer mesh in its energy", "higher_by_eV": {"HSE06": 0.05}, "net_spin_μB": 2, "structure": "One C lies between the sites, with 3 Si at 1.81 to 1.84 Å. One Pt lies 0.58 Å from a 4-fold site of Si, with 5 Si at 2.38 to 2.58 Å. Those two atoms are 3.53 Å apart. Of the host's other atoms, these have drawn apart: Si–Si from 2.36 to 3.36 Å. Its largest moments, in μB, are 0.60 on C, 0.17 on Pt and 0.16 on Si."}}, {"method": "HSE06, with r²SCAN's change to the finer mesh in its energy", "charge": -1, "stable_for_fermi_levels_eV": [0.62, 1.14], "net_spin_μB": 1, "structure": "One C lies between the sites, with 3 Si at 1.81 to 1.87 Å. One Pt lies 0.60 Å from a 4-fold site of Si, with 5 Si at 2.35 to 2.51 Å. Those two atoms are 3.47 Å apart. Of the host's other atoms, these have drawn apart: Si–Si from 2.36 to 3.35 Å. Its largest moments, in μB, are 0.59 on C.", "energy_eV": {"HSE06": -12136.401}, "of_which_Kumagai_Oba_correction_eV": 0.037, "nearest_atoms": ["C 1.17 1.17 0.51", "Pt -1.17 -1.17 -0.51", "Si 2.41 2.41 1.00", "Si 0.55 0.56 -1.09", "Si -0.03 -0.03 1.27", "Si -0.34 -2.79 -2.00", "Si -2.79 -0.34 -2.00", "Si -2.71 -2.71 0.68", "Si 3.90 1.12 2.26", "Si 1.11 3.90 2.26", "Si 2.46 -0.36 -2.10", "Si -0.36 2.46 -2.10"], "next_state_found": {"method": "HSE06, with r²SCAN's change to the finer mesh in its energy", "higher_by_eV": {"HSE06": 0.12}, "net_spin_μB": 1, "structure": "One Si lies between the sites, with 1 C at 1.88 Å, 3 Si at 2.27 to 2.63 Å and 1 Pt at 2.39 Å. One Pt lies 0.53 Å from a 4-fold site of Si, with 5 Si at 2.35 to 2.44 Å. One C lies 0.68 Å from a 4-fold site of Si, with 4 Si at 1.88 to 1.97 Å. Its largest moments, in μB, are 0.23 on Si and 0.10 on Pt."}}, {"method": "HSE06, with r²SCAN's change to the finer mesh in its energy", "charge": -2, "stable_for_fermi_levels_eV": null, "net_spin_μB": 0, "structure": "One C lies between the sites, with 3 Si at 1.77 to 1.82 Å. One Pt lies 0.61 Å from a 4-fold site of Si, with 5 Si at 2.35 to 2.54 Å. Those two atoms are 3.48 Å apart. Of the host's other atoms, these have drawn apart: Si–Si from 2.36 to 3.28 Å.", "energy_eV": {"HSE06": -12135.239}, "of_which_Kumagai_Oba_correction_eV": 0.272}, {"method": "HSE06, with r²SCAN's change to the finer mesh in its energy", "charge": -3, "stable_for_fermi_levels_eV": null, "net_spin_μB": 1, "structure": "One C lies between the sites, with 3 Si at 1.77 to 1.82 Å. One Pt lies 0.61 Å from a 4-fold site of Si, with 5 Si at 2.35 to 2.50 Å. Those two atoms are 3.45 Å apart. Of the host's other atoms, these have drawn apart: Si–Si from 2.36 to 3.28 Å. Its largest moments, in μB, are 0.23 on Pt and 0.16 on Si.", "energy_eV": {"HSE06": -12133.705}, "of_which_Kumagai_Oba_correction_eV": 0.696}], "search": {"charges_tried": [-4, -3, -2, -1, 0, 1, 2, 3, 4], "r2SCAN_relaxations_in_the_small_cell": 664, "r2SCAN_relaxations_in_the_main_cell": 58, "HSE06_relaxations": 28}, "host_crystal": {"lattice": "relaxed in r²SCAN", "primitive_cell_Å": ["0.0000 2.7221 -2.7221", "-2.7221 -2.7221 0.0000", "0.0000 2.7221 2.7221"], "atoms_Å": ["Si -2.0415 0.6805 -2.0416", "Si -0.6805 2.0416 2.0416"], "static_permittivity_in_r2SCAN_xx_yy_zz": [11.7, 11.7, 11.7], "supercells": {"small": {"atoms": 64, "nearest_image_Å": 10.9}, "main": {"atoms": 216, "nearest_image_Å": 16.3, "matrix": [[-3, -6, -3], [-3, 0, 3], [-3, 0, -3]], "k_point": [0.23, -0.23, -0.25]}, "large": {"atoms": 512, "nearest_image_Å": 21.8}}}, "notes_on_the_results": {"notes_with_values_in_HSE06_unless_they_name_another_method": ["Pt_Si–C_i(0) is metastable: in r²SCAN the same atoms are 0.15 eV lower as another defect, which isn't counted and wasn't itself searched. There: One Pt lies between the sites, with 6 Si at 2.33 to 2.90 Å. One C lies on a 4-fold site of Si, with 4 Si at 1.96 to 2.01 Å. Those two atoms are 4.79 Å apart.", "Pt_Si–C_i(0) has another spin within 0.1 eV, so its spin is undecided.", "Pt_Si–C_i(0) has more of the host's atoms off their sites than at -2, so its further carriers may be held by the rearranged host as much as by the defect.", "In r²SCAN, at some Fermi levels, the atoms of Pt_Si–C_i are lower as another defect of charge 0, which isn't counted. There: One Pt lies between the sites, with 6 Si at 2.33 to 2.90 Å. One C lies on a 4-fold site of Si, with 4 Si at 1.96 to 2.01 Å. Those two atoms are 4.79 Å apart.", "Pt_Si(0) has another spin within 0.1 eV, so its spin is undecided.", "Pt_Si(-1) has another spin within 0.1 eV, so its spin is undecided."]}, "run_times": ["search of many r²SCAN relaxations, four at a time, in the small cell, 14 runs (64 to 65 atoms): 701 to 1,493 s each on 16 vCPUs (AMD EPYC).", "r²SCAN relaxation, in the main cell, 59 runs: 70 to 512 s each on 8 vCPUs (AMD EPYC, Intel Xeon).", "HSE06 band edges, in the primitive cell (2 atoms): 7 s on 32 vCPUs (AMD EPYC).", "r²SCAN band edges, in the primitive cell, 2 runs (2 atoms): 6 to 14 s each on 32 vCPUs (AMD EPYC).", "HSE06 relaxation, in the main cell, 29 runs: 7 to 31 s each on one H100.", "r²SCAN single point, in the main cell on 2×2×2 k-points, 33 runs: 87 to 863 s each on 16 vCPUs (AMD EPYC, Intel Xeon).", "r²SCAN single point, in the main cell, 15 runs: 62 to 167 s each on 8 vCPUs (AMD EPYC).", "r²SCAN relaxation, in the large cell: 113 s on 32 vCPUs (AMD EPYC).", "r²SCAN relaxation, in the large cell, 5 runs: 10 to 21 s each on one H100."]}